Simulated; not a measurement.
{"formula": "SrAuScTe3", "space_group": "Pnma", "property": "orbital make-up of the electronic states", "method": {"name": "r²SCAN+rVV10, with Löwdin's projections of the states", "program": "our DFT code", "known_error": "In our tests on 61 crystals, our DFT code and VASP agreed within 0.05 eV on a centre and 1 point on a share nine times in ten, but another choice of orbitals often changes a share by 10 to 60% of itself, and typically moves a centre by 0.1 eV, or by 0.3 for an early metal's d and 0.7 for a metal's p."}, "notes": ["Our DFT code projects the states on free atoms' orbitals, made orthogonal by Löwdin's method, and our own script averages over energy, so counts and shares are approximate.", "A shell's centre is the mean energy of the middle 80% of its filled states, over all its element's atoms, and its marks are the means around their 10% and 90% points. Its count includes its share of the bonds, so a formally empty shell has one too.", "Energies are from the valence-band top, and states are counted down to −12 eV, or −17 for Sc 3d, Te 5s and Te 5p. A shell may have gaps between its marks, so its centre is a mean and needn't be a level. Weight in a distant band can pull a mark far out, and the centre too.", "The shares of the highest filled and the lowest empty state are means over any states that are degenerate with them. Those within 0.3 eV can differ, since a flatter band nearby can outweigh that state.", "The rest of the states lies in shells that aren't named, such as most elements' outer s, or in no orbital, as between the atoms. Most metals' empty p shells aren't projected on, so their neighbours' counts and shares take in part of that weight.", "The empty d shell of Sr is projected on for the shares, and not for the counts.", "The d shells of Sr and Sc are wide enough to take in part of the neighbours' states, so their weight in the filled states can be too high.", "These states are calculated without spin–orbit coupling, which would split Au 5d and Te 5p.", "The remaining notes are on the crystal's structure and ground state.", "Without spin–orbit coupling, a narrow gap in r²SCAN+rVV10 of a compound of Sb, Te, Hg or Tl can be too wide as well as too narrow.", "With spin–orbit coupling a gap in r²SCAN+rVV10 is usually too narrow, so it needn't be nearer the real one than the gap without."], "caution": "The crystal's structure or ground state is in some doubt; see the notes after the results.", "values": {"filled_shells": {"Au 5d": {"electrons_per_atom": 9.8, "centre_eV": -4.73, "lower_mark_eV": -5.5, "upper_mark_eV": -2.3}, "Sc 3d": {"electrons_per_atom": 1.7, "centre_eV": -2.68, "lower_mark_eV": null, "upper_mark_eV": -1.2}, "Te 5s": {"electrons_per_atom": 1.8, "centre_eV": -11.55, "lower_mark_eV": -12.1, "upper_mark_eV": -8.8}, "Te 5p": {"electrons_per_atom": 4.8, "centre_eV": -2.97, "lower_mark_eV": -5.4, "upper_mark_eV": -1.2}}, "shares_within_0.3_eV_of_the_valence_band_top_percent": {"Te 5p": 75, "Au 5d": 13, "Sc 3d": 6, "Sr 4d": 4, "the rest": 2}, "shares_within_0.3_eV_of_the_conduction_band_bottom_percent": {"Sc 3d": 75, "Sr 4d": 9, "Te 5p": 7, "Au 5d": 1, "Te 5s": 1, "the rest": 7}, "shares_of_the_highest_filled_state_percent": {"Te 5p": 80, "Au 5d": 11, "Sc 3d": 4, "Sr 4d": 3, "the rest": 1}, "shares_of_the_lowest_empty_state_percent": {"Sc 3d": 69, "Sr 4d": 15, "Te 5p": 4, "Au 5d": 3, "Te 5s": 1, "the rest": 8}}, "structure": {"cell": {"a": 11.273, "b": 4.258, "c": 14.311}, "sites": [["Sr", "4c", 0.2232, 0.25, 0.017], ["Au", "4c", 0.2523, 0.25, 0.7139], ["Sc", "4c", 0.4619, 0.25, 0.2453], ["Te", "4c", 0.0639, 0.25, 0.6021], ["Te", "4c", 0.2209, 0.25, 0.3358], ["Te", "4c", 0.471, 0.25, 0.6198]], "relaxed_in": "r²SCAN+rVV10", "starting_structure": "a calculated one from the Open Quantum Materials Database"}, "ground_state": {"method": "r²SCAN+rVV10", "program": "our DFT code", "energy_above_hull_meV_per_atom": 51, "magnetic_order": "none"}, "notes_on_the_results": {"notes": ["Part of Sc 3d lies far down, among the s bands, which pull its lower mark down to −7.4 eV, so that isn't given as a value.", "The remaining notes are on the crystal's structure and ground state.", "The ground state's band edges weren't searched for again with spin–orbit coupling, so its gap with that may be too wide."]}, "run_times": {"this_property": ["Our DFT code, r²SCAN+rVV10 single point with density of states, 2 runs (24 atoms, 63 k-points, 260-point k-mesh for the density of states): 2.6 to 3.0 min each on 16 vCPUs (Intel Xeon).", "Of these, the runs added for the analysis of the shells (methods run: r²SCAN+rVV10) used 42 vCPU-minutes.", "Of these, the runs added for the analysis of the band edges (methods run: r²SCAN+rVV10) used 47 vCPU-minutes.", "A calculation may also rest on runs that weren't added for it."]}}